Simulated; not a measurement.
{"material": "amorphous SiO₂/largely crystalline HfO₂ with an oxide layer of 50% Gd and 50% Ti", "family": "dipole layers between amorphous silica and largely crystalline hafnia", "design": {"dopant": "Gd", "codopant": "Ti", "share": 50}, "added_cations_1e14_per_cm2": {"Gd": 3.63, "Ti": 3.63}, "method": "Learned potentials made this structure. NEP89 quenched the two films, and PET-MAD relaxed them, and then, with every mass set to 25 u, melted the middle of the stack at 5000 K, held it at 3200 K for 4.5 ps, cooled it to 1400 K in 9 ps and then to 100 K, and relaxed it. r²SCAN in VASP at 420 eV (PAW, Γ point, dipole correction) then relaxed it for up to 12 steps, towards 0.12 eV/Å. Atoms tagged 0 stayed where the potentials put them, and those tagged 2 moved as one body. A threshold shift is the vacuum step of a blank, which is the same stack with a layer of HfO₂, less this stack's. The learned potential is poor for open 4f shells, so it melted Y in place of Gd, and only the DFT relaxation tells the two apart. There Gd is trivalent, with its 4f electrons held in the core, so their levels are left out of the gap. Our DFT code has no PAW file of Eu, Gd or Yb with 4f in the core, so VASP calculated these cells. The undoped ones are our DFT code's.", "check_against_measurements": "This method missed its check: for six elements, differences between mean shifts were 0.32 V off, where 0.25 was allowed and predicting no change gives 0.44. That supports a large change's direction, and not its size. The other quantities are unchecked. Measured with Gd alone, in other stacks: about −0.35 V from a cap of unknown dose, though +0.11 V without the gate's silicon overlayer (Caraveo-Frescas et al., Applied Physics Letters, 2012). Measured with Ti alone, in other stacks: about +0.25 V for 1 nm of its oxide (Maeng et al., Applied Physics Letters 96, 082905, 2010).", "limits": "There is no silicon channel, gate metal or fixed charge, and the layer was put at the interface by hand. The potentials have no explicit long-range electrostatics. PET-MAD's energies favour large dipoles more than r²SCAN's do, so it probably exaggerates differences between layers. The slab's free faces can set its gap. The melt's height is fixed by an assumed volume for each oxide, which the added thickness mostly repeats.", "note": "This is one small glass. Its step scatters from glass to glass by 0.6 to 1.2 V, depending on the layer, so only the mean of many is a prediction. A state's shares are of its weight inside VASP's PAW spheres, and another division would give other shares.", "zero_of_the_shifts": "The blank only adds HfO₂ to HfO₂, which should shift nothing, yet its vacuum step lies 0.26 ± 0.05 V from that of the stack with no layer, for an unknown cause. So the zero of these shifts is unsure by about that much, and those from the blank were mostly more negative than the measured ones.", "threshold_shift_of_all_cells_V": {"mean": -0.309, "standard_error": 0.072, "cells": 126, "mean_from_the_stack_with_no_layer": -0.04}, "r2SCAN": {"vacuum_step_hafnia_less_silica_eV": -1.483, "slab_gap_eV": 3.127, "highest_filled_state_shares": {"O": 0.93, "Si": 0.0, "Hf": 0.04, "Gd": 0.03, "Ti": 0.0}, "lowest_empty_state_shares": {"O": 0.09, "Si": 0.0, "Hf": 0.04, "Gd": 0.01, "Ti": 0.86}, "threshold_shift_V": -0.358, "largest_force_left_eV_per_angstrom": 0.101, "dopants": {"Gd": {"effective_coordination_number": 5.95, "oxygen_bond_angstrom": 2.333, "share_of_its_oxygens_on_Si": 0.33, "share_of_its_oxygens_on_Hf": 0.76}, "Ti": {"effective_coordination_number": 4.84, "oxygen_bond_angstrom": 1.925, "share_of_its_oxygens_on_Si": 0.42, "share_of_its_oxygens_on_Hf": 0.68}}, "Si_O_Si_bridges": 40, "oxygens_on_one_Si": 16, "O_O_bonds": 0}, "structure_from_the_learned_potentials": {"cell_angstrom": [10.5, 10.5, 29.0], "elements": "O Si O Si O O Si Si O Si O Si O O O O Si O O O O Si Si O O O Si O O O O O Si O O O O Si O O O O Si O O Si Si Si O O O Si O O Si O O O O O O Si Si O O O O O Si Si Si Si O Hf O O Hf O O O Hf Hf O O O Hf O Hf O Hf O O Hf O O O O Hf O O O O O Hf Hf O O Hf Hf O O Hf Hf O Hf O O Hf O O O O O O O O Hf O Hf O Hf O O O O O O Hf O O O Hf Hf Hf O O O O Gd O O O O Ti O Ti Gd O O Ti O Ti O Gd Gd O", "tags": "0011100001111100010101111001100101010111011010111111001101100000000000111122222221121211112122221211111121212222222221211112222111221212111121111111111111111111111111", "positions_angstrom": [[10.264, 2.8, 5.338], [2.263, 7.018, 6.882], [5.228, 5.345, 12.398], [6.838, 0.727, 12.038], [4.264, 8.934, 9.796], [3.798, 2.827, 8.127], [10.419, 5.594, 7.377], [8.931, 3.667, 5.846], [3.517, 6.931, 5.879], [7.072, 8.224, 12.706], [4.67, 3.231, 10.661], [3.582, 2.516, 9.68], [8.638, 4.826, 13.075], [3.838, 7.835, 20.164], [2.628, 7.058, 8.462], [5.298, 7.05, 7.703], [6.586, 6.3, 8.295], [2.784, 9.428, 15.467], [7.691, 7.498, 8.36], [9.05, 6.447, 10.557], [1.378, 5.684, 6.699], [2.316, 0.484, 15.335], [6.058, 8.446, 15.418], [9.235, 2.375, 9.815], [0.215, 0.309, 10.757], [4.754, 1.205, 6.185], [3.985, 2.627, 6.522], [6.215, 0.273, 10.618], [2.692, 9.02, 17.983], [5.816, 10.239, 8.156], [1.142, 0.468, 5.968], [6.898, 5.432, 15.311], [9.658, 3.0, 8.408], [0.743, 2.418, 19.02], [2.437, 2.69, 5.974], [1.017, 4.134, 17.281], [10.167, 6.987, 8.154], [5.35, 6.331, 11.051], [2.099, 2.978, 10.168], [5.859, 1.787, 12.832], [7.506, 3.908, 5.06], [1.7, 8.526, 10.433], [5.035, 10.34, 9.609], [3.308, 9.922, 7.278], [6.149, 6.047, 18.686], [5.055, 7.336, 6.115], [0.532, 9.528, 9.838], [9.073, 7.415, 9.266], [6.11, 5.72, 9.753], [8.385, 1.244, 11.93], [9.55, 8.867, 9.763], [1.462, 3.473, 11.6], [1.452, 8.335, 6.374], [1.031, 9.946, 8.374], [3.069, 7.834, 9.832], [3.831, 0.917, 9.798], [5.306, 8.948, 5.892], [3.785, 6.71, 10.779], [6.313, 7.597, 11.432], [5.923, 6.235, 5.25], [10.247, 4.506, 8.56], [1.723, 9.815, 6.952], [6.281, 4.722, 5.821], [6.855, 5.044, 7.31], [4.933, 3.802, 5.893], [8.547, 2.899, 7.229], [9.44, 5.187, 6.156], [0.447, 2.175, 7.822], [0.943, 2.064, 6.253], [4.836, 10.209, 6.85], [1.764, 2.712, 17.76], [9.765, 1.566, 11.13], [4.952, 7.437, 16.044], [0.975, 5.471, 15.232], [0.709, 6.383, 23.877], [0.704, 8.825, 23.938], [9.459, 2.437, 23.515], [2.455, 6.432, 21.918], [4.205, 6.382, 23.875], [2.456, 1.185, 21.934], [2.455, 7.678, 23.507], [4.73, 4.35, 18.496], [7.902, 2.655, 15.449], [9.456, 9.157, 22.125], [9.407, 6.054, 15.6], [5.958, 2.437, 23.516], [3.287, 2.99, 18.14], [2.47, 9.386, 19.81], [0.706, 4.899, 11.555], [2.498, 6.222, 19.787], [5.953, 6.436, 21.917], [1.002, 7.273, 16.19], [0.708, 5.02, 22.4], [2.456, 3.903, 22.118], [7.707, 8.825, 23.94], [0.707, 3.582, 23.934], [4.15, 0.017, 20.273], [9.456, 7.681, 23.508], [7.697, 7.846, 20.575], [6.167, 9.249, 18.737], [7.518, 8.092, 16.071], [3.302, 5.999, 17.96], [6.031, 10.017, 15.639], [2.92, 7.734, 16.505], [4.206, 10.272, 22.416], [0.889, 4.957, 20.148], [9.459, 6.433, 21.921], [9.542, 7.81, 19.942], [7.708, 10.273, 22.418], [5.958, 3.908, 22.121], [7.708, 1.14, 23.893], [2.457, 2.435, 23.516], [0.706, 10.272, 22.417], [9.46, 3.903, 22.116], [7.71, 5.019, 22.397], [0.71, 1.138, 23.893], [4.204, 8.823, 23.936], [5.915, 0.757, 19.636], [4.208, 1.137, 23.892], [1.57, 1.434, 16.714], [4.078, 5.011, 20.316], [6.017, 2.821, 19.385], [9.406, 6.057, 18.994], [5.958, 9.161, 22.128], [7.71, 3.582, 23.931], [5.957, 1.189, 21.934], [5.956, 7.679, 23.507], [5.86, 3.672, 16.971], [7.757, 9.934, 17.219], [0.583, 10.319, 20.237], [4.206, 5.019, 22.399], [2.455, 9.158, 22.125], [0.964, 0.468, 14.463], [9.457, 1.184, 21.935], [8.57, 7.734, 13.024], [7.705, 6.385, 23.871], [7.814, 0.345, 20.218], [9.673, 1.259, 19.762], [1.13, 7.766, 19.933], [8.802, 4.262, 17.306], [4.206, 3.58, 23.932], [7.493, 2.83, 17.846], [5.075, 5.72, 14.539], [5.87, 7.614, 19.897], [6.445, 1.047, 17.601], [2.779, 3.424, 12.601], [4.928, 3.757, 14.316], [8.993, 10.137, 15.632], [5.612, 1.836, 15.352], [8.984, 8.643, 18.229], [10.372, 3.772, 14.856], [3.053, 5.893, 15.072], [8.852, 3.168, 19.565], [8.542, 4.43, 14.891], [6.965, 9.826, 12.849], [10.169, 4.32, 18.808], [9.777, 8.188, 14.894], [6.003, 7.747, 13.908], [3.589, 1.387, 15.04], [4.608, 3.366, 12.504], [0.259, 2.459, 12.039], [9.789, 5.922, 12.206], [8.99, 1.16, 17.81], [9.986, 1.586, 15.553], [7.925, 6.31, 17.31], [0.42, 6.564, 13.587]]}, "structure_after_r2SCAN": {"cell_angstrom": [10.5, 10.5, 29.0], "elements": "O Si O Si O O Si Si O Si O Si O O O O Si O O O O Si Si O O O Si O O O O O Si O O O O Si O O O O Si O O Si Si Si O O O Si O O Si O O O O O O Si Si O O O O O Si Si Si Si O Hf O O Hf O O O Hf Hf O O O Hf O Hf O Hf O O Hf O O O O Hf O O O O O Hf Hf O O Hf Hf O O Hf Hf O Hf O O Hf O O O O O O O O Hf O Hf O Hf O O O O O O Hf O O O Hf Hf Hf O O O O Gd O O O O Ti O Ti Gd O O Ti O Ti O Gd Gd O", "tags": "0011100001111100010101111001100101010111011010111111001101100000000000111122222221121211112122221211111121212222222221211112222111221212111121111111111111111111111111", "positions_angstrom": [[10.264, 2.8, 5.338], [2.263, 7.018, 6.882], [5.26, 5.294, 12.389], [6.876, 0.673, 12.033], [4.279, 8.908, 9.799], [3.798, 2.827, 8.127], [10.419, 5.594, 7.377], [8.931, 3.667, 5.846], [3.517, 6.931, 5.879], [7.124, 8.168, 12.698], [4.677, 3.2, 10.666], [3.596, 2.487, 9.676], [8.712, 4.76, 12.997], [3.956, 7.786, 20.115], [2.628, 7.058, 8.462], [5.298, 7.05, 7.703], [6.586, 6.3, 8.295], [2.996, 9.312, 15.469], [7.691, 7.498, 8.36], [9.043, 6.429, 10.53], [1.378, 5.684, 6.699], [2.425, 0.323, 15.262], [6.129, 8.362, 15.413], [9.257, 2.364, 9.818], [0.243, 0.296, 10.764], [4.754, 1.205, 6.185], [3.985, 2.627, 6.522], [6.234, 0.224, 10.623], [2.734, 8.85, 17.96], [5.816, 10.239, 8.156], [1.142, 0.468, 5.968], [7.002, 5.362, 15.212], [9.658, 3.0, 8.408], [0.855, 2.352, 18.883], [2.437, 2.69, 5.974], [1.153, 4.071, 17.167], [10.167, 6.987, 8.154], [5.365, 6.295, 11.052], [2.109, 2.92, 10.166], [5.915, 1.74, 12.83], [7.506, 3.908, 5.06], [1.713, 8.512, 10.438], [5.051, 10.312, 9.613], [3.308, 9.922, 7.278], [6.232, 6.005, 18.696], [5.055, 7.336, 6.115], [0.549, 9.516, 9.84], [9.074, 7.418, 9.26], [6.111, 5.696, 9.742], [8.416, 1.199, 11.92], [9.564, 8.859, 9.776], [1.477, 3.446, 11.582], [1.452, 8.335, 6.374], [1.031, 9.946, 8.374], [3.082, 7.812, 9.84], [3.852, 0.891, 9.79], [5.306, 8.948, 5.892], [3.801, 6.684, 10.786], [6.336, 7.556, 11.432], [5.923, 6.235, 5.25], [10.247, 4.506, 8.56], [1.723, 9.815, 6.952], [6.281, 4.722, 5.821], [6.855, 5.044, 7.31], [4.933, 3.802, 5.893], [8.547, 2.899, 7.229], [9.44, 5.187, 6.156], [0.447, 2.175, 7.822], [0.943, 2.064, 6.253], [4.836, 10.209, 6.85], [1.904, 2.653, 17.641], [9.788, 1.55, 11.127], [5.076, 7.302, 16.055], [1.051, 5.425, 15.124], [0.833, 6.331, 23.792], [0.828, 8.773, 23.854], [9.582, 2.385, 23.431], [2.578, 6.38, 21.833], [4.328, 6.33, 23.79], [2.579, 1.133, 21.849], [2.578, 7.626, 23.422], [4.841, 4.314, 18.46], [7.981, 2.594, 15.398], [9.579, 9.105, 22.04], [9.52, 5.985, 15.526], [6.081, 2.385, 23.431], [3.434, 2.929, 18.01], [2.578, 9.335, 19.758], [0.734, 4.869, 11.485], [2.606, 6.196, 19.731], [6.076, 6.384, 21.832], [1.112, 7.197, 16.126], [0.832, 4.968, 22.315], [2.579, 3.851, 22.034], [7.83, 8.773, 23.855], [0.83, 3.53, 23.85], [4.269, -0.041, 20.199], [9.579, 7.629, 23.424], [7.82, 7.826, 20.527], [6.282, 9.203, 18.697], [7.61, 8.039, 16.032], [3.412, 5.916, 17.916], [6.061, 9.928, 15.647], [3.03, 7.598, 16.466], [4.33, 10.22, 22.331], [1.015, 4.912, 20.059], [9.582, 6.381, 21.836], [9.646, 7.685, 19.869], [7.831, 10.221, 22.334], [6.081, 3.856, 22.036], [7.831, 1.088, 23.808], [2.58, 2.383, 23.432], [0.83, 10.22, 22.332], [9.583, 3.851, 22.032], [7.833, 4.967, 22.313], [0.833, 1.086, 23.808], [4.328, 8.771, 23.852], [6.029, 0.715, 19.588], [4.331, 1.085, 23.807], [1.731, 1.362, 16.602], [4.158, 4.946, 20.255], [6.133, 2.763, 19.33], [9.469, 5.953, 18.929], [6.081, 9.109, 22.044], [7.833, 3.53, 23.846], [6.08, 1.137, 21.849], [6.079, 7.627, 23.422], [6.022, 3.703, 16.958], [7.847, 9.859, 17.199], [0.736, 10.315, 20.169], [4.329, 4.967, 22.315], [2.579, 9.106, 22.04], [0.996, 0.127, 14.514], [9.58, 1.132, 21.85], [8.627, 7.68, 13.0], [7.828, 6.333, 23.786], [7.933, 0.311, 20.142], [9.794, 1.199, 19.69], [1.22, 7.728, 19.936], [8.955, 4.149, 17.21], [4.329, 3.528, 23.848], [7.603, 2.762, 17.79], [5.166, 5.655, 14.515], [5.986, 7.583, 19.876], [6.555, 1.001, 17.554], [2.78, 3.421, 12.603], [4.964, 3.705, 14.314], [8.979, 10.119, 15.561], [5.673, 1.741, 15.306], [9.084, 8.564, 18.179], [10.476, 3.708, 14.767], [3.14, 5.837, 15.033], [8.976, 3.093, 19.486], [8.655, 4.356, 14.825], [7.017, 9.772, 12.841], [10.295, 4.238, 18.701], [9.937, 8.219, 14.832], [6.062, 7.685, 13.898], [3.627, 1.27, 14.818], [4.617, 3.316, 12.509], [0.283, 2.43, 12.053], [9.828, 5.902, 12.159], [9.098, 1.072, 17.758], [10.083, 1.509, 15.517], [7.968, 6.211, 17.235], [0.52, 6.534, 13.508]]}, "run_times": ["melt and quench of 2 cells with the learned potential PET-MAD, 64 runs (166 atoms): 3,699 to 5,642 s each on 4 vCPUs (AMD EPYC).", "r²SCAN relaxation in VASP, 128 runs (166 atoms): 1,316 to 18,866 s each on 16 vCPUs (AMD EPYC, Intel Xeon).", "HSE06 single point in VASP, 4 runs (166 atoms): 1,279 to 2,992 s each on 16 vCPUs (AMD EPYC, Intel Xeon)."]}